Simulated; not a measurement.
{"formula": "LiTlMn2Cl6", "space_group": "C2/c", "property": "magnetic ordering temperature, exchange couplings and magnons", "method": {"name": "r²SCAN+U+rVV10 (U = 1.7 eV on Mn) fit to collinear orders' energies, with a classical Monte Carlo", "program": "The DFT code and UppASD 6.0.2", "known_error": "On oxides and fluorides with a U it was mostly too low, and came within a quarter of the measured ordering temperature for 7 of 9 in our first test but only 1 of 11 in a second, where it gave 0.1 to 2 times the measured one, and it was far too high for a ferromagnetic iodide."}, "notes": ["These values belong to the calculated collinear order, which may well not be the real one, and another order would have others.", "The couplings are from the energies of collinear orders, with the relaxed crystal held. 21 runs were made, in cells of up to 40 atoms. The k-meshes have 9 to 18 points.", "The Curie–Weiss temperature is much rougher than an ordering temperature, and can have the wrong sign where couplings compete.", "A coupling's neighbours are the number of such pairs that an atom of its first site has, on average.", "With the same couplings, quantum spins S would have mean-field and Curie–Weiss temperatures (S + 1)/S times as large as these classical ones.", "With a U the couplings and magnons may still be too strong. Classical spins order too low, which can hide that in the temperature.", "The values leave out spin–orbit coupling.", "The remaining notes are on the crystal's structure and ground state.", "In our tests on five chlorides and bromides, the gap in r²SCAN with a U was up to 1.5 eV too narrow.", "With spin–orbit coupling a gap in r²SCAN+U+rVV10 is usually too narrow, so it needn't be nearer the real one than the gap without.", "r²SCAN+U+rVV10 can choose the wrong magnetic order, or give one to a crystal that really has none."], "caution": "Some of these results are doubtful; see the notes after them.", "values": {"neel_temperature_K": null, "mean_field_temperature_K": 64, "curie_weiss_temperature_K": -65, "model_keeps_the_order": null, "magnon_bandwidth_meV": null, "mean_spins_with_what_they_induce_μB": {"Mn": 5.0}, "chief_couplings": [{"pair": "Mn–Mn", "distance_Å": 4.06, "neighbours": 2, "spins": "opposed", "J_meV": -7.93}, {"pair": "Mn–Mn", "distance_Å": 5.3, "neighbours": 1, "spins": "opposed", "J_meV": -0.43}, {"pair": "Mn–Mn", "distance_Å": 6.09, "neighbours": 1, "spins": "parallel", "J_meV": -0.05}, {"pair": "Mn–Mn", "distance_Å": 6.63, "neighbours": 1, "spins": "opposed", "J_meV": -0.07}, {"pair": "Mn–Mn", "distance_Å": 7.64, "neighbours": 2, "spins": "opposed", "J_meV": -0.05}, {"pair": "Mn–Mn", "distance_Å": 8.0, "neighbours": 1, "spins": "parallel", "J_meV": -0.17}, {"pair": "Mn–Mn", "distance_Å": 8.05, "neighbours": 1, "spins": "opposed", "J_meV": -0.08}]}, "structure": {"cell": {"a": 13.253, "b": 11.876, "c": 7.495, "beta": 112.15}, "sites": [["Li", "4e", 0, 0.1769, 0.25], ["Tl", "4e", 0, 0.8402, 0.25], ["Mn", "8f", 0.186, 0.4343, 0.6946], ["Cl", "8f", 0.1231, 0.2703, 0.5139], ["Cl", "8f", 0.1216, 0.057, 0.1672], ["Cl", "8f", 0.13, 0.4138, 0.9658]], "relaxed_in": "r²SCAN+U+rVV10 (U = 1.7 eV on Mn)", "starting_structure": "a calculated one from the Alexandria database"}, "ground_state": {"method": "r²SCAN+U+rVV10", "program": "dft", "energy_above_hull_meV_per_atom": 102, "magnetic_order": "antiferromagnetic"}, "notes_on_the_results": {"notes": ["They are fitted to E = −Σ J e·e over pairs of unit vectors, so a positive J favours parallel spins. There are 12 couplings, out to 8.0 Å, which take in those of longer bonds. Of the couplings, 5 are too small to tell from none, and taken as none. The fit misses the energies by 0.03 meV per spin, where those energies span 17 meV per spin.", "All of one atom's couplings add up to: Mn +16.3 meV. In such a sum each counts as positive where it favours this order. In the model, parallel spins lie 17 meV per spin above this order, with the structure held.", "Cooled in UppASD, the model ends in a spiral or canted state, 0.06 meV per spin below this order. That gain is 0.8% of the cooled state's energy. In that state the Mn–Mn pairs at 8.00 Å that are parallel in this order have a mean cosine of −0.90, and the Mn–Mn pairs at 8.05 Å that are opposed in this order have a mean cosine of +0.90. The gain is under twice what the fit misses its own energies by, so it doesn't show which state is really lower.", "In a classical Monte Carlo (UppASD) the cooled state orders at 9.3 K, against 64 K in mean field. Since that state isn't the collinear order that was calculated, only the mean-field figure, which is nearly the same for both, is given as a value. Its couplings of over a twentieth of the strongest join the spins only into chains. The Monte Carlo's figure then rests on what little holds the order together, and on the shape of the sample that was simulated, so it isn't given as a value. Whether and where the real crystal orders would also depend on quantum fluctuations and on the anisotropy, which is left out.", "The remaining notes are on the crystal's structure and ground state.", "The crystal's relaxation moved far from the starting structure."]}, "run_times": {"this_property": ["r²SCAN+U+rVV10 single point, 21 runs (spin-polarised): from 9 s (20 atoms, 18 k-points) to 27 s (40 atoms, 12 k-points) on 16 vCPUs (Intel Xeon), summing to 6.1 min.", "UppASD, classical Heisenberg Monte Carlo temperature scan with the model's ground state (4 spins and 18 couplings per cell, supercells of some thousands of spins): 20 s on 16 vCPUs (AMD EPYC).", "Together these used 1.7 vCPU-hours."]}}